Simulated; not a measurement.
{"material": "P6/mmm BaAg₅(0001) on Cmcm Zr₃AlN(001)", "family": "joints between two conductors", "design": {"substrate": "Zr3AlN", "film": "BaAg5", "fit": 1}, "method": "One abrupt interface between two stoichiometric slabs in vacuum, at 0 K, with the film strained to the substrate. Indices are on the axes of each space group's standard setting. Each crystal was relaxed beforehand in r²SCAN+rVV10 in VASP. The learned potential PET-MAD ranked its faces and endings, and with D3 chose the arrangement, and but for magnetic metals and some other magnets set the film's thinning and inner displacements and each slab's far face, which DFT holds as they are. r²SCAN+rVV10 in our DFT code (PAW, 480 eV, dipole correction) relaxed up to 6 Å on each side of the interface, and the same atoms of each slab alone, for up to three pairs of endings. The values are those of the pair with the highest work of separation less the cost of its two cuts, which is the potential's less what the bare slabs gain in DFT.", "check_against_measurements": {"summary": "The works were compared with published values for 30 pairs. The 6 pairs of solid elements, whose values rest on estimated surface energies, were 0.27 J/m² off (root mean square), but the 24 of a metal on a carbide, nitride or boride, mostly measured as liquid drops and then raised by 28% (the median by which the solid metals' calculated surface energies exceed their liquids' measured surface tensions), were 1.3 J/m² too high on average, and their differences hardly beat predicting none (1.15 against 1.26 J/m²). The work functions of 41 faces, nearly all of elements, were 0.31 eV off, and 0.11 eV too low on average. Works between other compounds, and the distance, are unchecked. About a fifth of the library was added after this comparison: most of its magnets, ordered alloys and semimetals, every crystal of over 24 atoms, and those with Pr, Nd or a noble gas.", "properties": {"work of separation": {"bar": "missed, with an error in a change of 1.18 J/m², against a bar of 0.45 and 1.44 for predicting no change", "least_change_taken_as_resolved": "1.45 J/m²"}, "contact potential": {"bar": "missed, with an error in a change of 0.41 eV, against a bar of 0.30 and 0.82 for predicting no change", "least_change_taken_as_resolved": "0.45 eV"}}}, "warnings": ["Nothing tests how far the two crystals would react in time, or whether this interface could be grown. Other faces, endings or oxygen contents can give very different values."], "caution": "Some of these results are doubtful; see the notes after them.", "substrate": {"formula": "Zr3AlN", "space_group": "Cmcm", "lattice_lengths_A": [3.361, 11.527, 8.983], "face": "(001)", "cells_in_the_ending": 1, "outer_planes_before_relaxing": "ZrAl, Zr at 1.9 Å, N at 2.2 Å, Zr at 2.6 Å", "on_the_relaxed_bare_face": "each element's outermost atom lies at a depth of 0.0 Å for Al, 0.2 Å for Zr and 2.3 Å for N", "bare_work_function_eV": 3.94}, "film": {"formula": "BaAg5", "space_group": "P6/mmm", "lattice_lengths_A": [5.825, 5.825, 4.541], "face": "(0001)", "cells_in_the_ending": 1, "outer_planes_before_relaxing": "Ag₃, BaAg₂ at 2.3 Å", "on_the_relaxed_bare_face": "each element's outermost atom lies at a depth of 0.0 Å for Ag and 2.0 Å for Ba", "note": "The lattice lengths are the unstrained crystal's, and the bare levels the strained film's.", "bare_work_function_eV": 4.18}, "fit": "4 cells of BaAg₅(0001) on 6 of Zr₃AlN(001), with [1-100] along [100], in 116.2 Å² and 162 atoms; the film is strained by −0.1% and −1.1% in the plane and +0.7% along its normal", "values": {"work_of_separation_J_per_m2": 2.4, "shortest_distance_across_A": 2.5, "contact_potential_eV": 0.25}, "standard_errors": {}, "definitions": {"work_of_separation_J_per_m2": "The energy to part the interface into two relaxed slabs, with the film still strained.", "shortest_distance_across_A": "The shortest distance between an atom of the substrate and one of the film.", "contact_potential_eV": "The film's work function less the substrate's, on the bare faces that join."}, "search": ["the learned potential PET-MAD, with D3's dispersion, relaxed 32 placings of 4 pairs of endings, and has a work of separation of 2.45 J/m² for this one", "Zr₃AlN ends, before relaxing and in one cell of its face, in ZrAl, Zr at 1.9 Å, N at 2.2 Å, Zr at 2.6 Å", "BaAg₅ ends, before relaxing and in one cell of its face, in Ag₃, BaAg₂ at 2.3 Å"], "other_endings": ["in the same DFT with Zr₃AlN ending in Zr, N at 0.4 Å, Zr at 0.8 Å, ZrAl at 2.6 Å, which ranks 0.27 J/m² behind: contact potential +0.59 eV and work of separation 2.11 J/m², with a bare work function of 3.59 eV for Zr₃AlN and Ag–N nearest across (its joined cell's furthest atom, of Ag, moved 1.25 Å; less sure, for a rearranged joined cell)", "in the same DFT with BaAg₅ ending in BaAg₂, Ag₃ at 2.3 Å, which ranks 0.34 J/m² behind: contact potential −1.02 eV and work of separation 2.06 J/m², with a bare work function of 2.92 eV for BaAg₅ and Ag–Al nearest across (its joined cell's furthest atom, of Ag, moved 1.28 Å; less sure, for a rearranged joined cell)"], "bonding": "shortest distance across 2.50 Å (Ag–Al, the film's atom first); contacts within 1.17 times their covalent radii and 0.7 Å of both atoms' shortest: Ag–Al 14.6 per nm² at 2.50–2.79 Å, Ag–Zr 16.3 per nm² at 2.73–3.09 Å", "structure": {"cell_A": [[10.083, 0.0, 0.0], [0.0, 11.527, 0.0], [0.0, 0.0, 38.4]], "symbols": "Zr N Zr Zr Al Zr N Zr Zr Al Zr N Zr Zr Al Zr N Zr Zr Al Zr N Zr Zr Al Zr N Zr Zr Al Zr N Zr Zr Al Zr N Zr Zr Al Zr N Zr Zr Al Zr N Zr Zr Al Zr N Zr Zr Al Zr N Zr Zr Al Zr N Zr Zr Al Zr N Zr Zr Al Zr N Zr Zr Al Zr N Zr Zr Al Zr N Zr Zr Al Zr N Zr Zr Al Ba Ag Ag Ag Ag Ag Ba Ag Ag Ag Ag Ag Ba Ag Ag Ag Ag Ag Ba Ag Ag Ag Ag Ag Ba Ag Ag Ag Ag Ag Ba Ag Ag Ag Ag Ag Ba Ag Ag Ag Ag Ag Ba Ag Ag Ag Ag Ag Ba Ag Ag Ag Ag Ag Ba Ag Ag Ag Ag Ag Ba Ag Ag Ag Ag Ag Ba Ag Ag Ag Ag Ag", "substrate_atoms": 90, "positions_from_the_learned_potential_A": [[3.36, 4.28, 6.64], [10.08, 11.42, 6.87], [1.68, 1.39, 7.32], [1.68, 5.21, 9.2], [3.36, 2.88, 9.14], [1.68, 1.46, 11.03], [0.0, 0.0, 11.41], [3.36, 4.3, 11.79], [3.36, 0.54, 13.65], [1.7, 2.87, 13.66], [3.36, 4.27, 15.59], [0.01, 11.52, 15.83], [1.68, 1.49, 16.29], [1.7, 5.28, 18.1], [3.37, 2.79, 18.36], [5.04, 10.04, 6.64], [1.67, 5.65, 6.87], [3.36, 7.15, 7.32], [3.36, 10.97, 9.2], [5.04, 8.64, 9.14], [3.36, 7.23, 11.03], [1.68, 5.76, 11.41], [5.04, 10.06, 11.79], [5.03, 6.28, 13.65], [3.36, 8.61, 13.65], [5.05, 10.06, 15.53], [1.69, 5.75, 15.88], [3.36, 7.23, 16.27], [3.37, 11.05, 18.06], [5.04, 8.63, 18.12], [6.72, 4.28, 6.64], [3.36, 11.42, 6.87], [5.04, 1.39, 7.32], [5.04, 5.21, 9.2], [6.72, 2.88, 9.14], [5.04, 1.46, 11.03], [3.36, 0.0, 11.41], [6.72, 4.3, 11.79], [6.71, 0.54, 13.63], [5.03, 2.87, 13.66], [6.72, 4.3, 15.53], [3.36, 11.52, 15.87], [5.04, 1.49, 16.29], [5.03, 5.28, 18.09], [6.83, 2.91, 18.08], [8.4, 10.04, 6.64], [5.04, 5.65, 6.87], [6.72, 7.15, 7.32], [6.72, 10.97, 9.2], [8.4, 8.64, 9.14], [6.72, 7.23, 11.03], [5.04, 5.76, 11.41], [8.4, 10.06, 11.79], [8.4, 6.3, 13.64], [6.71, 8.61, 13.63], [8.4, 10.05, 15.49], [5.03, 5.74, 15.88], [6.7, 7.24, 16.22], [6.79, 11.08, 18.02], [8.39, 8.58, 18.05], [10.08, 4.28, 6.64], [6.72, 11.42, 6.87], [8.4, 1.39, 7.32], [8.4, 5.21, 9.2], [0.0, 2.88, 9.14], [8.4, 1.46, 11.03], [6.72, 0.0, 11.41], [-0.0, 4.3, 11.79], [0.02, 0.54, 13.63], [8.4, 2.86, 13.63], [0.01, 4.3, 15.53], [6.72, 11.52, 15.83], [8.4, 1.47, 16.19], [8.4, 5.41, 18.05], [9.98, 2.92, 18.07], [1.68, 10.04, 6.64], [8.4, 5.65, 6.87], [10.08, 7.15, 7.32], [0.0, 10.97, 9.2], [1.68, 8.64, 9.14], [10.08, 7.23, 11.03], [8.4, 5.76, 11.41], [1.68, 10.06, 11.79], [1.69, 6.28, 13.65], [0.02, 8.61, 13.63], [1.68, 10.06, 15.53], [8.4, 5.76, 15.84], [0.02, 7.24, 16.23], [10.02, 11.07, 18.02], [1.7, 8.63, 18.13], [8.4, 5.86, 31.76], [1.65, 5.87, 31.53], [0.02, 8.74, 31.54], [0.84, 4.41, 29.25], [8.41, 8.74, 29.26], [0.84, 7.3, 29.25], [8.4, 5.86, 26.97], [1.68, 5.86, 26.97], [0.0, 8.74, 26.97], [0.89, 4.42, 24.54], [8.4, 8.67, 24.73], [0.88, 7.25, 24.64], [8.4, 5.83, 22.64], [1.67, 6.14, 21.9], [10.03, 8.66, 22.4], [0.03, 4.35, 20.27], [8.4, 9.67, 20.31], [0.06, 7.25, 19.77], [8.4, 0.1, 31.76], [1.65, 0.11, 31.53], [0.02, 2.98, 31.54], [0.84, 10.18, 29.25], [8.41, 2.98, 29.26], [0.84, 1.54, 29.25], [8.4, 0.09, 26.97], [1.68, 0.09, 26.97], [0.0, 2.97, 26.97], [0.85, 10.15, 24.72], [8.4, 3.01, 24.71], [0.87, 1.59, 24.76], [8.39, 0.01, 22.81], [1.39, 0.22, 22.48], [10.01, 2.72, 22.37], [1.24, 9.94, 20.33], [8.41, 1.55, 19.79], [1.24, 1.58, 19.83], [3.36, 8.74, 31.76], [6.69, 8.75, 31.53], [5.06, 0.09, 31.54], [5.88, 7.3, 29.25], [3.37, 0.1, 29.26], [5.88, 10.18, 29.25], [3.36, 8.74, 26.97], [6.72, 8.74, 26.97], [5.04, 0.09, 26.97], [5.84, 7.25, 24.65], [3.36, 0.17, 24.63], [5.87, 10.15, 24.73], [3.35, 8.85, 22.69], [6.76, 8.65, 22.4], [5.32, 0.21, 22.48], [6.66, 7.25, 19.78], [3.36, 0.16, 20.74], [5.47, 9.94, 20.33], [3.36, 2.98, 31.76], [6.69, 2.99, 31.53], [5.06, 5.86, 31.54], [5.88, 1.53, 29.25], [3.37, 5.86, 29.26], [5.88, 4.42, 29.25], [3.36, 2.97, 26.97], [6.72, 2.97, 26.97], [5.04, 5.86, 26.97], [5.85, 1.59, 24.77], [3.36, 5.85, 24.48], [5.83, 4.42, 24.54], [3.35, 3.27, 22.1], [6.78, 2.72, 22.36], [5.05, 6.13, 21.91], [5.49, 1.58, 19.85], [3.37, 7.17, 19.7], [6.69, 4.35, 20.27]], "relaxed_positions_A": [[3.36, 4.28, 6.64], [10.08, 11.42, 6.87], [1.68, 1.39, 7.32], [1.68, 5.21, 9.2], [3.36, 2.88, 9.14], [1.68, 1.46, 11.03], [0.0, 0.0, 11.41], [3.36, 4.3, 11.79], [3.36, 0.52, 13.66], [1.69, 2.85, 13.66], [3.36, 4.28, 15.59], [0.01, 11.52, 15.88], [1.68, 1.49, 16.29], [1.7, 5.29, 18.12], [3.36, 2.8, 18.36], [5.04, 10.04, 6.64], [1.67, 5.65, 6.87], [3.36, 7.15, 7.32], [3.36, 10.97, 9.2], [5.04, 8.64, 9.14], [3.36, 7.23, 11.03], [1.68, 5.76, 11.41], [5.04, 10.06, 11.79], [5.03, 6.26, 13.66], [3.36, 8.61, 13.65], [5.05, 10.07, 15.54], [1.69, 5.74, 15.9], [3.36, 7.23, 16.26], [3.36, 11.06, 18.06], [5.0, 8.64, 18.15], [6.72, 4.28, 6.64], [3.36, 11.42, 6.87], [5.04, 1.39, 7.32], [5.04, 5.21, 9.2], [6.72, 2.88, 9.14], [5.04, 1.46, 11.03], [3.36, 0.0, 11.41], [6.72, 4.3, 11.79], [6.72, 0.52, 13.65], [5.03, 2.85, 13.66], [6.72, 4.31, 15.54], [3.36, 11.52, 15.89], [5.05, 1.49, 16.29], [5.02, 5.29, 18.12], [6.83, 2.94, 18.08], [8.4, 10.04, 6.64], [5.04, 5.65, 6.87], [6.72, 7.15, 7.32], [6.72, 10.97, 9.2], [8.4, 8.64, 9.14], [6.72, 7.23, 11.03], [5.04, 5.76, 11.41], [8.4, 10.06, 11.79], [8.4, 6.28, 13.65], [6.7, 8.61, 13.64], [8.4, 10.06, 15.52], [5.03, 5.74, 15.9], [6.7, 7.24, 16.24], [6.78, 11.05, 18.06], [8.4, 8.57, 18.08], [10.08, 4.28, 6.64], [6.72, 11.42, 6.87], [8.4, 1.39, 7.32], [8.4, 5.21, 9.2], [0.0, 2.88, 9.14], [8.4, 1.46, 11.03], [6.72, 0.0, 11.41], [0.0, 4.3, 11.79], [0.0, 0.52, 13.65], [8.4, 2.85, 13.64], [0.0, 4.31, 15.54], [6.71, 11.52, 15.88], [8.4, 1.47, 16.21], [8.4, 5.4, 18.08], [9.98, 2.94, 18.08], [1.68, 10.04, 6.64], [8.4, 5.65, 6.87], [10.08, 7.15, 7.32], [0.0, 10.97, 9.2], [1.68, 8.64, 9.14], [10.08, 7.23, 11.03], [8.4, 5.76, 11.41], [1.68, 10.06, 11.79], [1.69, 6.26, 13.66], [0.02, 8.61, 13.64], [1.67, 10.07, 15.54], [8.4, 5.76, 15.87], [0.02, 7.24, 16.24], [10.02, 11.05, 18.06], [1.73, 8.64, 18.15], [8.4, 5.87, 31.76], [1.65, 5.88, 31.52], [0.02, 8.75, 31.54], [0.84, 4.42, 29.25], [8.4, 8.75, 29.26], [0.84, 7.31, 29.25], [8.4, 5.86, 26.97], [1.68, 5.86, 26.97], [-0.0, 8.75, 26.97], [0.9, 4.42, 24.54], [8.4, 8.64, 24.73], [0.88, 7.24, 24.64], [8.4, 5.79, 22.62], [1.66, 6.13, 21.9], [10.03, 8.64, 22.41], [0.06, 4.32, 20.27], [8.4, 9.69, 20.32], [0.05, 7.26, 19.75], [8.4, 0.11, 31.76], [1.65, 0.11, 31.52], [0.02, 2.98, 31.54], [0.84, 10.19, 29.25], [8.4, 2.99, 29.26], [0.84, 1.54, 29.25], [8.4, 0.1, 26.97], [1.68, 0.1, 26.97], [-0.0, 2.98, 26.97], [0.85, 10.15, 24.72], [8.4, 2.99, 24.71], [0.86, 1.59, 24.77], [8.4, -0.02, 22.83], [1.44, 0.25, 22.5], [10.0, 2.7, 22.37], [1.23, 9.94, 20.36], [8.4, 1.5, 19.75], [1.28, 1.59, 19.76], [3.36, 8.75, 31.76], [6.69, 8.76, 31.52], [5.06, 0.1, 31.54], [5.88, 7.3, 29.25], [3.36, 0.1, 29.26], [5.88, 10.19, 29.25], [3.36, 8.75, 26.97], [6.72, 8.75, 26.97], [5.04, 0.1, 26.97], [5.84, 7.24, 24.64], [3.36, 0.18, 24.65], [5.87, 10.15, 24.72], [3.36, 8.87, 22.67], [6.77, 8.63, 22.41], [5.28, 0.25, 22.5], [6.67, 7.26, 19.75], [3.36, 0.16, 20.72], [5.48, 9.94, 20.36], [3.36, 2.99, 31.76], [6.69, 3.0, 31.52], [5.06, 5.87, 31.54], [5.88, 1.54, 29.25], [3.36, 5.87, 29.26], [5.88, 4.43, 29.25], [3.36, 2.98, 26.97], [6.72, 2.98, 26.97], [5.04, 5.86, 26.97], [5.86, 1.59, 24.78], [3.36, 5.87, 24.51], [5.82, 4.42, 24.54], [3.36, 3.27, 22.08], [6.79, 2.7, 22.37], [5.06, 6.13, 21.9], [5.44, 1.59, 19.77], [3.36, 7.17, 19.71], [6.66, 4.32, 20.27]], "largest_force_eV_per_A": 0.03}, "notes_on_the_results": {"warnings": ["The joined cell has rearranged, moving an atom of Ag in BaAg₅ by 1.5 Å, and another search could end elsewhere."]}, "run_times": ["structure search with the learned potential PET-MAD and D3 (162 atoms): 310 s on 16 vCPUs (AMD EPYC).", "r²SCAN+rVV10 relaxation of a slab in our DFT code, 7 runs (72 to 162 atoms): 92 to 750 s each on 16 vCPUs (Intel Xeon).", "r²SCAN+rVV10 single point of a slab in our DFT code, 3 runs (162 atoms): 243 to 343 s each on 60 vCPUs (AMD EPYC, Intel Xeon).", "r²SCAN+rVV10 single point of a slab in our DFT code, 4 runs (72 to 90 atoms): 121 to 312 s each on 16 vCPUs (Intel Xeon)."]}